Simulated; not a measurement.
{"formula": "V9W4", "space_group": "R-3m", "property": "relaxed structure and formation energy", "method": {"name": "r²SCAN", "program": "dft", "known_error": "On magnetic metals in our tests, it missed measured formation enthalpies by 0.08 eV per atom and volumes by 2% on average. Its competing phases and elements may have used any of our builds. Put on one zero, their energies agreed within 0.13 meV per atom in nine of ten, but about one magnetic run in fifty ended in another state."}, "notes": ["A learned potential took the relaxation's first steps, and DFT finished it. No distortion of lower symmetry was looked for, except any that an order of spins or orbitals brings, so the crystal may be unstable against one.", "The values with spin–orbit coupling rest on a further run, with no atom moved and the spins started along c. All the others leave it out.", "The hull is built from a list of measured and predicted phases of these elements, in the same method. Most of those were relaxed by a learned potential and then loosely by DFT, which in a few left the potential's cell as it was.", "In our tests the cohesive energies of 22 transition metals missed by 0.4 eV per atom on average, and a compound carries its elements' errors in proportion.", "The states at the Fermi level are averaged over about 0.1 eV.", "A label such as V1 counts that element's sites, in the structure's order.", "The formation energy is relative to bcc V and bcc W.", "Our list of phases has no other structure of this formula, so none was compared.", "r²SCAN can give a metal moments that are too large, or that the real one lacks, and can choose the wrong order."], "values": {"formation_energy_eV_per_atom": -0.018, "energy_above_hull_meV_per_atom": 38, "cohesive_energy_eV_per_atom": 5.7, "band_gap_eV": 0.0, "states_at_fermi_level_per_eV_per_atom": 0.57, "unenhanced_sommerfeld_coefficient_mJ_per_K2_per_mol_of_atoms": 1.34, "density_g_per_cm3": 10.79, "volume_Å3_per_atom": 14.14, "magnetic_order": "antiferromagnetic", "kind_of_order_is_decided_in_this_method": true, "net_moment_μB_per_formula_unit": 0.0, "formation_energy_with_spin_orbit_eV_per_atom": -0.01, "band_gap_with_spin_orbit_eV": 0.0, "states_at_fermi_level_with_spin_orbit_per_eV_per_atom": 0.58, "dimensions_of_bonding": 3, "is_polar": false, "nearest_neighbours_Å": {"V–V": 2.29, "V–W": 2.76}, "neighbours": {"V1": "6 V at 2.48 Å and 6 W at 2.86 Å [icosahedron]", "V2": "7 V (1 at 2.29 and 6 at 2.75 Å) and 7 W (1 at 2.80, 3 at 3.04 and 3 at 3.06 Å)", "V3": "7 V at 2.42 to 2.75 Å and 5 W (1 at 2.76, 1 at 2.82 and 3 at 2.89 Å) [icosahedron]", "W1": "12 V at 2.76 to 3.06 Å and 3 W at 2.82 Å", "W2": "13 V (1 at 2.80, 3 at 2.86 and 9 at 2.89 Å) and 3 W at 2.99 Å"}, "lowest_mixture_of_other_formulas": [{"formula": "V2W", "space_group": "P-3m1", "share_of_atoms": 0.89, "formation_energy_eV_per_atom": -0.06, "structure_is_from": "Alexandria"}, {"formula": "V9W", "space_group": "P2_1/m", "share_of_atoms": 0.11, "formation_energy_eV_per_atom": -0.027, "structure_is_by_analogy": true}], "energy_above_that_mixture_meV_per_atom": 38}, "structure": {"cell": {"a": 4.888, "c": 26.647}, "sites": [["V", "3a", 0, 0, 0], ["V", "6c", 0, 0, 0.457], ["V", "18h", 0.1652, 0.8348, 0.743], ["W", "6c", 0, 0, 0.1676], ["W", "6c", 0, 0, 0.3519]], "relaxed_in": "r²SCAN", "before_relaxation": {"source": "a calculated one from the Open Quantum Materials Database", "space_group": "R-3m", "cell": {"a": 4.902, "c": 26.54}, "sites": [["V", "3a", 0, 0, 0], ["V", "6c", 0, 0, 0.457], ["V", "18h", 0.1651, 0.8349, 0.7428], ["W", "6c", 0, 0, 0.1676], ["W", "6c", 0, 0, 0.3524]]}}, "notes_on_the_results": {"notes": ["The relaxed crystal is itself among the listed phases, one from OQMD."]}, "run_times": {"relaxation_and_ground_state": ["The learned potential PET-OMat, first guess at the structure, which DFT may not use (13 atoms): 9 s on 4 vCPUs (Intel Xeon).", "r²SCAN single point, 10 runs: from 8 s (13 atoms, 50 k-points, spin-polarised) to 70 s (13 atoms, 512 k-points, spin-polarised) on 4 vCPUs, summing to 4.3 min.", "r²SCAN single point, 2 runs (13 atoms, spin-polarised): 11 s (196 k-points, light settings) and 12 s (500 k-points) on 16 vCPUs (AMD EPYC).", "r²SCAN single point, 3 runs (26 atoms, spin-polarised): from 4 s (128 k-points, light settings) to 5 s (256 k-points) on one H100 GPU, summing to 12 s.", "r²SCAN relaxation (13 atoms, 256 k-points, spin-polarised, 5 steps): 4 s on one H100 GPU.", "r²SCAN relaxation (26 atoms, 256 k-points, spin-polarised, 4 steps): 2.4 min on 16 vCPUs (AMD EPYC).", "r²SCAN single point (13 atoms, 196 k-points, spin-polarised, light settings): 2.5 min on 16 vCPUs (AMD EPYC).", "r²SCAN single point, 2 runs (spin-polarised, light settings): 1.8 min (13 atoms, 196 k-points) and 3.4 min (26 atoms, 128 k-points) on 4 vCPUs.", "r²SCAN single point with band energies (26 atoms, 256 k-points, bands at 193 k-points, spin-polarised): 7 s on one H100 GPU.", "r²SCAN single point with density of states (26 atoms, 64 k-points, 512-point k-mesh for the density of states, spin-polarised): 41 s on 16 vCPUs (AMD EPYC).", "r²SCAN+SOC single point with density of states (26 atoms, 64 k-points, 512-point k-mesh for the density of states): 51 s on one H100 GPU.", "Together these used 2.2 vCPU-hours and 73 s of an H100."]}}